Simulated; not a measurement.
{"formula": "TiCuAu2", "space_group": "Pmmn", "property": "Bader charges", "method": {"name": "r²SCAN, with Bader's analysis of the density", "program": "our DFT code", "known_error": "In our tests on over 100 crystals, our DFT code's and VASP's mean charges of an element differed by 0.01 e in the median, and by about 0.3 e at most, in perchlorates, where our DFT code's match a calculation with all the electrons."}, "notes": ["A Bader charge is not an oxidation state: in a salt it's usually smaller, and in an alloy it also counts how the atoms share the space.", "Our own script averages the atoms' charges, and gives any maximum of the density on a bond between two like atoms of a non-metal or metalloid to those atoms.", "Electrons between the atoms, as in an electride, count as an atom's unless the density has a maximum there.", "The values leave out spin–orbit coupling."], "structure": {"origin_choice": 2, "cell": {"a": 4.565, "b": 5.88, "c": 4.633}, "sites": [["Ti", "2a", 0.25, 0.25, 0.1713], ["Cu", "2b", 0.25, 0.75, 0.1793], ["Au", "4e", 0.25, 0.5034, 0.6873]], "relaxed_in": "r²SCAN", "starting_structure": "a calculated one from the Alexandria database"}, "values": {"mean_charges_e": {"Ti": 1.59, "Cu": 0.1, "Au": -0.84}, "mean_basin_volumes_Å3": {"Ti": 9.7, "Cu": 12.2, "Au": 20.1}}, "ground_state": {"method": "r²SCAN", "program": "our DFT code", "energy_above_hull_meV_per_atom": 60, "magnetic_order": "none"}, "run_times": {"this_property": ["Our DFT code, r²SCAN single point with Bader charges (8 atoms, 756 k-points): 44 s on 4 vCPUs (Intel Xeon)."]}}